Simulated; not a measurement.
{"formula": "NiRhF4", "space_group": "P-1", "property": "band gap and magnetic moments under pressure", "method": {"name": "r²SCAN+U (U = 2.4 eV on Ni), from cells of slightly less and more volume with the shape and atoms relaxed, at 0 K", "program": "dft", "known_error": "In our tests of r²SCAN on nine mostly stiff crystals without moments, the gap's dE/d ln V was on average 1.0 eV from the measured one and its dE/dP 7 meV per GPa, though a soft crystal's error per GPa can be many times that, and those tests say nothing of a magnet's slopes."}, "notes": ["The remaining notes are on the crystal's structure and ground state.", "In our tests on five chlorides and bromides, the gap in r²SCAN with a U was up to 1.5 eV too narrow. We have tested no fluoride, whose gap may be several eV too narrow.", "r²SCAN+U can choose the wrong magnetic order, or give one to a crystal that really has none."], "caution": "The crystal's structure or ground state is in some doubt; see the notes after the results.", "structure": {"cell": {"a": 4.379, "b": 5.163, "c": 6.696, "alpha": 75.42, "beta": 72.5, "gamma": 89.64}, "sites": [["Ni", "2i", 0.051, 0.3004, 0.3698], ["Rh", "2i", 0.3593, 0.1191, 0.865], ["F", "2i", 0.03, 0.8035, 0.8945], ["F", "2i", 0.1827, 0.376, 0.6098], ["F", "2i", 0.2941, 0.9647, 0.3862], ["F", "2i", 0.401, 0.5475, 0.1709]], "relaxed_in": "r²SCAN+U (U = 2.4 eV on Ni)", "starting_structure": "a calculated one from the Alexandria database"}, "values": {"gap_slope_with_pressure_meV_per_GPa": 10.3, "gap_slope_with_log_volume_eV": -1.04, "least_direct_gap_slope_with_log_volume_eV": -1.04, "log_moment_slope_with_log_volume": 0.15, "hydrostatic_bulk_modulus_GPa": 101}, "ground_state": {"method": "r²SCAN+U", "program": "dft", "energy_above_hull_meV_per_atom": 149, "band_gap_eV": 1.23, "magnetic_order": "antiferromagnetic", "kind_of_order_is_decided_in_this_method": false}, "notes_on_the_results": {"notes": ["With 2% less and more volume (steps of 0.02 in ln V), and the shape and atoms relaxed, in the same magnetic order, the pressure changes by +2.10 and −1.94 GPa, which is a bulk modulus of 101 GPa. Each 1% of volume changes a by 0.56%, b by 0.35% and c by 0.18%, and the angles too.", "The r²SCAN+U gap changes by +22 meV when squeezed and by −19 meV when stretched, so dE/d ln V is −1.04 eV and dE/dP is 10.3 meV per GPa.", "The gap stays direct, so the least direct gap has nearly the same slope.", "The integral of the spin density's size, which is 0.35 μB per atom, changes by −0.26% when squeezed and by +0.34% when stretched, so d ln m/d ln V is 0.15.", "The remaining notes are on the crystal's structure and ground state.", "The crystal's relaxation began in space group C2/c with 12 atoms in the primitive cell, and didn't keep that symmetry.", "Against the structure on which the magnetic orders were first compared, the lowest one's relaxation strains the crystal by up to 8.1% and shifts atoms by up to 0.37 Å."]}, "run_times": {"this_property": ["r²SCAN+U relaxation in a fixed cell, 9 runs (24 atoms, 150 k-points, spin-polarised): from 90 s (2 steps) to 3.2 min (6 steps) on 16 vCPUs (AMD EPYC), summing to 23 min.", "r²SCAN+U single point with band energies, 3 runs (24 atoms, 150 k-points, bands at 68 k-points, spin-polarised): 38 to 43 s each on 16 vCPUs (AMD EPYC), summing to 2.0 min.", "Together these used 6.7 vCPU-hours."]}}